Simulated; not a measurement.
{"formula": "La11Rh4Ag9", "space_group": "Cmmm", "property": "plasma frequency and Fermi velocity", "method": {"name": "r²SCAN", "program": "The DFT code and BoltzTraP2 26.3.1", "known_error": "In our tests on 28 metals, its plasma frequencies missed the measured ones by 13% in the median and were mostly too high, most of all in the magnets Fe and FeSn, at 1.7 and 2.6 times the measured."}, "notes": ["BoltzTraP2 interpolated the bands from 2976 irreducible k-points. The sums over the Fermi surface are at 300 K, without spin–orbit coupling. The plasma frequency is Drude's, unscreened. All electrons are taken to have one mean free path λ, which isn't calculated. Correlations that make electrons heavier are left out."], "values": {"plasma_frequency_eV": 2.26, "rms_fermi_velocity_1e5_m_per_s": 2.3, "resistivity_times_mean_free_path_1e-16_ohm_m2": 24.9, "lowest_plasma_frequency_eV": 1.72, "highest_plasma_frequency_eV": 2.86, "resistivity_times_mean_free_path_along_best_axis_1e-16_ohm_m2": 15.9, "resistivity_times_mean_free_path_along_worst_axis_1e-16_ohm_m2": 41.9}, "structure": {"cell": {"a": 14.647, "b": 21.985, "c": 3.82}, "sites": [["La", "2a", 0, 0, 0], ["La", "4g", 0.3062, 0, 0], ["La", "4i", 0, 0.1686, 0], ["La", "4i", 0, 0.3711, 0], ["La", "8p", 0.2451, 0.1674, 0], ["Rh", "8q", 0.153, 0.3995, 0.5], ["Ag", "2c", 0.5, 0, 0.5], ["Ag", "8q", 0.1034, 0.2648, 0.5], ["Ag", "8q", 0.1419, 0.0698, 0.5]], "relaxed_in": "r²SCAN", "starting_structure": "a calculated one from the Alexandria database"}, "ground_state": {"method": "r²SCAN", "program": "dft", "energy_above_hull_meV_per_atom": 28, "magnetic_order": "none"}, "notes_on_the_results": {"notes": ["The plasma frequency is 2.86 eV along c, 2.04 along a and 1.72 along b, with a root mean square of 2.26. On their own k-mesh, these sums have 0.94 states per eV and atom at the Fermi level.", "The resistivity times λ is 15.9 × 10⁻¹⁶ Ω m² along c, 29.5 along a and 41.9 along b, with a harmonic mean of 24.9."]}, "run_times": {"this_property": ["r²SCAN single point with band energies, 17 runs (24 atoms, 90 k-points): from 18 s (bands at 33 k-points) to 6.0 min (bands at 320 k-points) on 16 vCPUs, summing to 43 min.", "BoltzTraP2, band interpolation and Boltzmann transport, 6 runs (24 atoms, 15 bands): from 3 s (72 irreducible k-points) to 60 s (2,976 irreducible k-points) on 4 vCPUs (AMD EPYC), summing to 83 s.", "Together these used 12 vCPU-hours."]}}